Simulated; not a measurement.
{"formula": "CrMnGaC", "space_group": "P6_3mc", "property": "Bader charges", "method": {"name": "r²SCAN, with Bader's analysis of the density", "program": "our DFT code", "known_error": "In our tests on over 100 crystals, our DFT code's and VASP's mean charges of an element differed by 0.01 e in the median, and by about 0.3 e at most, in perchlorates, where our DFT code's match a calculation with all the electrons."}, "notes": ["A Bader charge is not an oxidation state: in a salt it's usually smaller, and in an alloy it also counts how the atoms share the space.", "Our own script averages the atoms' charges, and gives any maximum of the density on a bond between two like atoms of a non-metal or metalloid to those atoms.", "Electrons between the atoms, as in an electride, count as an atom's unless the density has a maximum there.", "The remaining notes are on the crystal's structure and ground state.", "r²SCAN puts the magnetic metals Cr, Fe and Co too low in energy beside many of their compounds, so one that has been made can seem unstable, most of all where that element is among its competing phases.", "r²SCAN can give a metal moments that are too large, or that the real one lacks, and can choose the wrong order."], "values": {"mean_charges_e": {"Cr": 0.99, "Mn": 0.87, "Ga": -0.35, "C": -1.5}, "mean_basin_volumes_Å3": {"Cr": 9.4, "Mn": 10.1, "Ga": 16.8, "C": 9.8}}, "structure": {"cell": {"a": 2.943, "c": 12.312}, "sites": [["Cr", "2b", "1/3", "2/3", 0], ["Mn", "2b", "1/3", "2/3", 0.3312], ["Ga", "2b", "1/3", "2/3", 0.6639], ["C", "2a", 0, 0, 0.4215]], "relaxed_in": "r²SCAN", "starting_structure": "a calculated one from the Open Quantum Materials Database"}, "ground_state": {"method": "r²SCAN", "program": "our DFT code", "energy_above_hull_meV_per_atom": 14, "magnetic_order": "antiferromagnetic"}, "run_times": {"this_property": ["Our DFT code, r²SCAN single point with Bader charges (8 atoms, 1,156 k-points, spin-polarised): 30 s on 16 vCPUs (AMD EPYC)."]}}